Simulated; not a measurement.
{"formula": "IrAgZn2", "space_group": "P4/mmm", "property": "plasma frequency and Fermi velocity", "method": {"name": "r²SCAN", "program": "The DFT code and BoltzTraP2 26.3.1", "known_error": "In our tests on 28 metals, its plasma frequencies missed the measured ones by 13% in the median and were mostly too high, most of all in the magnets Fe and FeSn, at 1.7 and 2.6 times the measured."}, "notes": ["BoltzTraP2 interpolated the bands from 312 irreducible k-points. The sums over the Fermi surface are at 300 K, without spin–orbit coupling. The plasma frequency is Drude's, unscreened. All electrons are taken to have one mean free path λ, which isn't calculated. Correlations that make electrons heavier are left out."], "values": {"plasma_frequency_eV": 6.52, "rms_fermi_velocity_1e5_m_per_s": 9.65, "resistivity_times_mean_free_path_1e-16_ohm_m2": 11.3, "lowest_plasma_frequency_eV": 6.2, "highest_plasma_frequency_eV": 7.1, "resistivity_times_mean_free_path_along_best_axis_1e-16_ohm_m2": 9.68, "resistivity_times_mean_free_path_along_worst_axis_1e-16_ohm_m2": 12.4}, "structure": {"cell": {"a": 2.99, "c": 6.501}, "sites": [["Ir", "1a", 0, 0, 0], ["Ag", "1b", 0, 0, 0.5], ["Zn", "2h", 0.5, 0.5, 0.2289]], "relaxed_in": "r²SCAN", "starting_structure": "a calculated one from the Alexandria database"}, "ground_state": {"method": "r²SCAN", "program": "dft", "energy_above_hull_meV_per_atom": 61, "magnetic_order": "none"}, "notes_on_the_results": {"notes": ["The plasma frequency is 6.20 eV in the ab plane and 7.10 along c, with a root mean square of 6.52. On their own k-mesh, these sums have 0.25 states per eV and atom at the Fermi level.", "The resistivity times λ is 12.4 × 10⁻¹⁶ Ω m² in the ab plane and 9.68 along c, with a harmonic mean of 11.3."]}, "run_times": {"this_property": ["r²SCAN single point with band energies, 3 runs (4 atoms, 726 k-points): from 10 s (bands at 126 k-points) to 11 s (bands at 320 k-points) on 4 vCPUs (AMD EPYC), summing to 31 s.", "BoltzTraP2, band interpolation and Boltzmann transport, 2 runs (4 atoms, 4 bands): 11 s (126 irreducible k-points) and 11 s (312 irreducible k-points) on 4 vCPUs (Intel Xeon).", "Together these used 3.5 vCPU-minutes."]}}